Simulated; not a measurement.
{"formula": "C3H7N3O3S", "space_group": "P2_1/c", "property": "effective masses", "method": {"name": "r²SCAN+rVV10 without spin–orbit coupling or phonons, as the bare bands' conductivity masses, averaged over each edge's carriers at 300 K", "program": "The DFT code and BoltzTraP2 26.3.1"}, "notes": ["A carrier's mass is the harmonic mean over directions.", "The distance to the next band is the least at one k-point, among the states within 0.1 eV of the edge.", "A density-of-states mass gives the effective density of states at 300 K, and can lie under the conductivity mass where a band isn't parabolic.", "Values are capped at 50 mₑ. A heavier mass is only rough, and the interpolation's noise can make it far too light.", "Coordinates of k are in the reciprocal axes of the conventional cell.", "The remaining notes are on the crystal's structure and ground state.", "In a crystal of molecules, the gap in r²SCAN+rVV10 was typically 35 to 45% narrower than by G₀W₀ in our tests."], "caution": "Some of these results are doubtful; see the notes after them.", "values": {"electron_mass_mₑ": 10, "electron_masses_by_direction_mₑ": {"along a": 4.1, "along b": 22, "normal to the ab plane": "over 50"}, "electron_density_of_states_mass_mₑ": 11, "effective_density_of_conduction_states_at_300_K_per_cm3": 8.9e+20, "conduction_bottom_at": "zone-boundary point k = (0, 0.5, 0)", "distance_to_the_next_conduction_band_eV": 0.0, "hole_mass_mₑ": "over 50", "hole_masses_by_direction_mₑ": {"at 30° from the normal to the bc plane": "over 50", "along b": "over 50", "at 12° from [10−1]": "over 50"}, "hole_density_of_states_mass_mₑ": 29, "effective_density_of_valence_states_at_300_K_per_cm3": 3.9e+21, "valence_top_at": "Γ", "distance_to_the_next_valence_band_eV": 0.0}, "structure": {"cell": {"a": 5.431, "b": 7.116, "c": 16.61, "beta": 94.6}, "sites": [["C", "4e", 0.0195, 0.2423, 0.4677], ["C", "4e", 0.0544, 0.1804, 0.3417], ["C", "4e", 0.3667, 0.6083, 0.37], ["H", "4e", 0.0614, 0.2445, 0.5322], ["H", "4e", 0.1209, 0.133, 0.2856], ["H", "4e", 0.1808, 0.6582, 0.3777], ["H", "4e", 0.2637, 0.6654, 0.6966], ["H", "4e", 0.3198, 0.0707, 0.4292], ["H", "4e", 0.366, 0.5165, 0.3174], ["H", "4e", 0.448, 0.5372, 0.4237], ["O", "4e", 0.2031, 0.2355, 0.1649], ["O", "4e", 0.4261, 0.5963, 0.7818], ["O", "4e", 0.4387, 0.0778, 0.5758], ["N", "4e", 0.1409, 0.7135, 0.65], ["N", "4e", 0.1672, 0.6727, 0.5714], ["N", "4e", 0.1603, 0.1507, 0.4159], ["S", "4e", 0.4474, 0.1955, 0.6488]], "relaxed_in": "r²SCAN+rVV10", "starting_structure": "a measured one from the Crystallography Open Database"}, "ground_state": {"method": "r²SCAN+rVV10", "program": "dft", "energy_above_hull_meV_per_atom": 194, "magnetic_order": "none"}, "notes_on_the_results": {"notes": ["Electrons, whose edge lies at the zone-boundary point k = (0, 0.5, 0): 4.14 mₑ along a, 22.2 along b and 150 normal to the ab plane, with a harmonic mean of 10.2. Their density-of-states mass, with all bands and valleys, is 10.8 mₑ. Two bands meet at the edge, to within 5 meV.", "Holes, whose edge lies at Γ: 77 mₑ at 30° from the normal to the bc plane, 130 along b and 160 at 12° from [10−1], with a harmonic mean of 110. Their density-of-states mass, with all bands and valleys, is 28.8 mₑ. At the edge's own wavevector, the next band lies 0.02 eV lower. Among the states within 0.1 eV of the edge, that vertical distance falls to zero.", "A check of the slopes at some points suggests that the interpolation makes the holes about 12% too heavy.", "The remaining notes are on the crystal's structure and ground state.", "Its volume ends 6% smaller than in the measured structure from which it began. The calculation leaves out thermal and zero-point expansion.", "Another structure of this formula, a measured one (COD 7207139) in space group P2_1/c too, made of separate C₃H₃O₃N₂S and NH₄ groups, lies 26 meV per atom below the crystal."], "on_the_method": {"known_error": "We have no test on crystals of molecules or on bands as narrow as its electrons' and holes', whose masses depend strongly on the functional, and whose real carriers often hop as small polarons."}}, "run_times": {"this_property": ["r²SCAN+rVV10 single point with band energies, 4 runs (68 atoms, 18 k-points): from 13 s (bands at 30 k-points) to 75 s (bands at 320 k-points) on 16 vCPUs (AMD EPYC), summing to 3.0 min.", "BoltzTraP2, band interpolation and Boltzmann transport (68 atoms, 10 bands, 102 irreducible k-points): 3 s on 4 vCPUs (AMD EPYC).", "Together these used 49 vCPU-minutes."]}}